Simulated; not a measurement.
{"formula": "La2BiAs", "space_group": "P6_3/mmc", "property": "relaxed structure and formation energy", "method": {"name": "r²SCAN+rVV10", "program": "dft"}, "notes": ["A learned potential took the relaxation's first steps, and DFT finished it. No distortion of lower symmetry was looked for, except any that an order of spins or orbitals brings, so the crystal may be unstable against one.", "The values with spin–orbit coupling rest on a further run, with no atom moved. All the others leave it out.", "The hull is built from a list of measured and predicted phases of these elements, in the same method. Most of those were relaxed by a learned potential and then loosely by DFT, which in a few left the potential's cell as it was.", "Without spin–orbit coupling, which lowers free atoms of Tl, Pb, Bi and Po, the cohesive energy is too high.", "The states at the Fermi level are averaged over about 0.1 eV.", "The formation energy is relative to double hcp La, rhombohedral Bi and grey As."], "caution": "Some of these results are doubtful; see the notes after them.", "structure": {"cell": {"a": 4.492, "c": 15.217}, "sites": [["La", "4f", "1/3", "2/3", 0.6132], ["Bi", "2c", "1/3", "2/3", 0.25], ["As", "2a", 0, 0, 0]], "relaxed_in": "r²SCAN+rVV10", "before_relaxation": {"source": "a calculated one from the Alexandria database", "space_group": "P6_3/mmc", "cell": {"a": 4.504, "c": 15.296}, "sites": [["La", "4f", "1/3", "2/3", 0.6123], ["Bi", "2c", "1/3", "2/3", 0.25], ["As", "2a", 0, 0, 0]]}}, "values": {"formation_energy_eV_per_atom": -1.483, "energy_above_hull_meV_per_atom": 86, "cohesive_energy_eV_per_atom": 5.0, "band_gap_eV": 0.0, "states_at_fermi_level_per_eV_per_atom": 0.12, "unenhanced_sommerfeld_coefficient_mJ_per_K2_per_mol_of_atoms": 0.29, "density_g_per_cm3": 7.02, "volume_Å3_per_atom": 33.24, "magnetic_order": "none", "formation_energy_with_spin_orbit_eV_per_atom": -1.483, "band_gap_with_spin_orbit_eV": 0.0, "states_at_fermi_level_with_spin_orbit_per_eV_per_atom": 0.2, "dimensions_of_bonding": 3, "is_polar": false, "nearest_neighbours_Å": {"La–As": 3.11, "La–Bi": 3.33}, "neighbours": {"La": "3 As at 3.11 Å and 3 Bi at 3.33 Å", "Bi": "6 La at 3.33 Å [trigonal prism]", "As": "6 La at 3.11 Å [AsLa₆ octahedron]"}, "lowest_mixture_of_other_formulas": [{"formula": "LaAs", "space_group": "Fm-3m", "share_of_atoms": 0.5, "formation_energy_eV_per_atom": -1.834, "structure_is_from": "the Materials Project"}, {"formula": "LaBi", "space_group": "Fm-3m", "share_of_atoms": 0.5, "formation_energy_eV_per_atom": -1.305, "structure_is_from": "the Materials Project"}], "energy_above_that_mixture_meV_per_atom": 86}, "notes_on_the_results": {"notes": ["Through its 3 As, La shares edges with 3 La, and corners with 9 La (La–As–La 92 to 180°). That count leaves out Bi.", "Another structure of this formula, one from Alexandria in space group R-3m, lies 63 meV per atom below the crystal. That structure has a formation energy of −1.546 eV per atom and 32.7 Å³ per atom, and is listed with 4 atoms in its primitive cell. On its own mesh of k-points, that structure's gap is zero in r²SCAN+rVV10.", "No lower state came from starting with parallel spins.", "It has no gap, as the valence and conduction bands overlap, by at least 0.36 eV.", "With spin–orbit coupling it has no gap, as the valence and conduction bands overlap by at least 0.73 eV. Without it there is none, as they overlap by at least 0.36 eV. The two overlaps come from different k-points, so a change in them needn't all be the coupling's."], "on_the_method": {"known_error": "On compounds with a large volume per atom in our tests, it missed measured formation enthalpies by 0.06 eV per atom and volumes by 1.7% on average. Its competing phases and elements may have used any of our builds. Put on one zero, their energies agreed within 0.13 meV per atom in nine of ten, but about one magnetic run in fifty ended in another state."}}, "run_times": {"relaxation_and_ground_state": ["The learned potential PET-MAD, first guess at the structure, which DFT may not use (8 atoms): 9 s on 4 vCPUs (AMD EPYC).", "r²SCAN+rVV10 single point, 5 runs (8 atoms): from 9 s (192 k-points, light settings) to 25 s (192 k-points, spin-polarised, light settings) on 4 vCPUs (Intel Xeon), summing to 85 s.", "r²SCAN+rVV10 relaxation (8 atoms, 243 k-points, 5 steps): 12 s on 16 vCPUs (Intel Xeon).", "r²SCAN+rVV10 single point with band energies, 2 runs (8 atoms, 243 k-points): 11 s (bands at 101 k-points) and 15 s (bands at 248 k-points) on 16 vCPUs (Intel Xeon).", "r²SCAN+rVV10 single point with band energies (8 atoms, 243 k-points, bands at 18 k-points): 13 s on 4 vCPUs (Intel Xeon).", "r²SCAN+rVV10 single point with density of states (8 atoms, 98 k-points, 784-point k-mesh for the density of states): 30 s on 4 vCPUs (Intel Xeon).", "r²SCAN+rVV10+SOC single point with density of states (8 atoms, 98 k-points, 784-point k-mesh for the density of states): 30 s on 16 vCPUs (Intel Xeon).", "r²SCAN+rVV10+SOC single point with band energies (8 atoms, 98 k-points, bands at 10 k-points): 14 s on 16 vCPUs (Intel Xeon).", "Together these used 31 vCPU-minutes."]}}